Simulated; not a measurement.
{"formula": "Th2Zn17", "space_group": "R-3m", "property": "Bader charges", "method": {"name": "r²SCAN, with Bader's analysis of the density", "program": "our DFT code", "known_error": "In our tests on over 100 crystals, our DFT code's and VASP's mean charges of an element differed by 0.01 e in the median, and by about 0.3 e at most, in perchlorates, where our DFT code's match a calculation with all the electrons."}, "notes": ["Sites are numbered by element in the order of the structure's list, and are given only where an element's atoms differ by 0.05 e or more.", "A Bader charge is not an oxidation state: in a salt it's usually smaller, and in an alloy it also counts how the atoms share the space.", "Our own script averages the atoms' charges, and gives any maximum of the density on a bond between two like atoms of a non-metal or metalloid to those atoms.", "Electrons between the atoms, as in an electride, count as an atom's unless the density has a maximum there.", "The values leave out spin–orbit coupling."], "values": {"mean_charges_e": {"Th": 1.59, "Zn": -0.19}, "charges_of_unlike_sites_e": {"Zn1": -0.13, "Zn2": -0.12, "Zn3": -0.19, "Zn4": -0.24}, "mean_basin_volumes_Å3": {"Th": 23.6, "Zn": 15.0}}, "structure": {"cell": {"a": 8.959, "c": 13.078}, "sites": [["Th", "6c", 0, 0, 0.3377], ["Zn", "6c", 0, 0, 0.0983], ["Zn", "9d", 0.5, 0, 0.5], ["Zn", "18f", 0.2904, 0, 0], ["Zn", "18h", 0.1636, 0.8364, 0.487]], "relaxed_in": "r²SCAN", "starting_structure": "a calculated one from the Materials Project"}, "ground_state": {"method": "r²SCAN", "program": "our DFT code", "energy_above_hull_meV_per_atom": 0, "magnetic_order": "none"}, "run_times": {"this_property": ["Our DFT code, r²SCAN single point with Bader charges (19 atoms, 400 k-points): 20 s on 16 vCPUs (AMD EPYC)."]}}